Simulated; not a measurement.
{"formula": "Hf2Zr6Co3Au", "space_group": "C222", "property": "magnetic ground state among collinear orders", "method": {"name": "r²SCAN", "program": "dft", "known_error": "On metals of V to Ni other than oxides and halides in our tests, it told rightly whether a magnet has a net moment or is an antiferromagnet in 82 of 96, made strong magnets' net moments 14% too large on average, and gave moments to 13 of 22 that have no magnetic order. Its competing phases and elements may have used any of our builds. Put on one zero, their energies agreed within 0.13 meV per atom in nine of ten, but about one magnetic run in fifty ended in another state."}, "notes": ["The moments are spins alone, and a site's is that within a sphere whose radius is about 0.4 of its atom's shortest bond.", "A label such as Co1 counts that element's sites, in the structure's order.", "The values with spin–orbit coupling rest on a further run, with no atom moved and the spins started along c. All the others leave it out.", "r²SCAN puts the magnetic metals Cr, Fe and Co too low in energy beside many of their compounds, so one that has been made can seem unstable, most of all where that element is among its competing phases.", "Plain r²SCAN's moments in the antiferromagnetic metals that we tested were about right where the measured ones are large, but 1 to 2 μB too high where those are about 2 μB or less. Plain r²SCAN also gives moments, small or large, to many metals that have no magnetic order."], "caution": "Some of these results are doubtful; see the notes after them.", "structure": {"cell": {"a": 5.478, "b": 8.999, "c": 9.283}, "sites": [["Hf", "4k", 0.25, 0.25, 0.9224], ["Zr", "4k", 0.25, 0.25, 0.5935], ["Zr", "8l", 0.2445, 0.4201, 0.2338], ["Co", "2a", 0, 0, 0], ["Co", "2b", 0, 0.5, 0], ["Co", "2c", 0.5, 0, 0.5], ["Au", "2d", 0, 0, 0.5]], "relaxed_in": "r²SCAN", "starting_structure": "a calculated one, made by putting other elements into a structure from the Materials Project or the Crystallography Open Database and relaxing it with the learned potential PET-OMat"}, "values": {"magnetic_order": "antiferromagnetic", "kind_of_order_is_decided_in_this_method": false, "net_moment_μB_per_formula_unit": 0.0, "site_moments_μB": {"Co1": [0.57, -0.57], "Co2": [0.61, -0.61], "Co3": [1.19, -1.19]}, "with_spin_orbit": {"sizes_of_spin_moments_μB": {"Co": {"from": 0.57, "to": 1.16}}}, "without_it_on_the_same_k_points": {"sizes_of_spin_moments_μB": {"Co": {"from": 0.57, "to": 1.18}}}, "list_of_orders": [{"order": "the ground state's order (spins opposed in all of the Co1–Co2 pairs at 2.74 Å, none at 4.52 Å, all of the Co2–Co3 pairs at 4.62 Å, all of the Co1–Co1 pairs at 5.29 Å and all of the Co3–Co3 pairs at 5.29 Å)", "energy_meV_per_magnetic_atom": -0.7}, {"order": "spins opposed in all of the Co1–Co2 pairs at 2.74 Å, all at 4.52 Å, none of the Co2–Co3 pairs at 4.62 Å, none of the Co1–Co1 pairs at 5.29 Å and none of the Co3–Co3 pairs at 5.29 Å", "energy_meV_per_magnetic_atom": 0}, {"order": "another order (1.2 μB on only 1/3 of the Co)", "energy_meV_per_magnetic_atom": 5.0}]}, "ground_state": {"method": "r²SCAN", "program": "dft", "energy_above_hull_meV_per_atom": 97}, "notes_on_the_results": {"notes": ["By their coarse meshes of k-points, the list's energies can be several meV off.", "The magnetic order is undecided, since the lowest states are too close to rank with confidence. One of them has a net moment of 0.8 μB per formula unit, and the values are for another. Spins are opposed in all of the Co1–Co2 pairs at 2.74 Å. The spins form alternating (101) layers, 2.4 Å apart.", "This is the lowest state found from 16 collinear starts. The list's distances and energies, per Co, are from rougher runs with fewer k-points, on the structure relaxed from parallel spins. With the two compared states relaxed and with the full k-points, this state lies 1.4 meV per Co below the state that parallel spins led to. Some spins of a parallel start turned over by themselves, so there is no relaxed parallel state to compare with. The list leaves out further states, from +8.8 up."]}}